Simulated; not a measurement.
{"material": "amorphous SiO₂/largely crystalline HfO₂ with an oxide layer of 75% V and 25% Sr", "family": "dipole layers between amorphous silica and largely crystalline hafnia", "design": {"dopant": "V", "codopant": "Sr", "share": 25}, "added_cations_1e14_per_cm2": {"Sr": 1.81, "V": 5.44}, "method": "Learned potentials made this structure. NEP89 quenched the two films, and PET-MAD relaxed them, and then, with every mass set to 25 u, melted the middle of the stack at 5000 K, held it at 3200 K for 4.5 ps, cooled it to 1400 K in 9 ps and then to 100 K, and relaxed it. r²SCAN at 500 eV (PAW, Γ point, dipole correction) then relaxed it for up to 12 steps, towards 0.12 eV/Å. Atoms tagged 0 stayed where the potentials put them, and those tagged 2 moved as one body. The undoped stacks' and crystalline oxides' values were calculated beforehand in the DFT code, with the same PAW files. A threshold shift is the vacuum step of a blank, which is the same stack with a layer of HfO₂, less this stack's.", "check_against_measurements": "This method missed its check: for six elements, differences between mean shifts were 0.32 V off, where 0.25 was allowed and predicting no change gives 0.44. That supports a large change's direction, and not its size. The other quantities are unchecked. Measured with Sr alone, in other stacks: the most negative of five caps of unknown dose (Kirsch et al., Applied Physics Letters, 2008), whose shifts were 0.25 to 0.6 V in size (Sivasubramani et al., VLSI Symposium 2007). No measured shift was compared for V.", "limits": "There is no silicon channel, gate metal or fixed charge, and the layer was put at the interface by hand. The potentials have no explicit long-range electrostatics. PET-MAD's energies favour large dipoles more than r²SCAN's do, so it probably exaggerates differences between layers. The slab's free faces can set its gap. The melt's height is fixed by an assumed volume for each oxide, which the added thickness mostly repeats.", "note": "This is one small glass. Its step scatters from glass to glass by 0.6 to 1.2 V, depending on the layer, so only the mean of many is a prediction. A state's shares are as the DFT code divides it among the atoms, and another division would give other shares.", "zero_of_the_shifts": "The blank only adds HfO₂ to HfO₂, which should shift nothing, yet its vacuum step lies 0.26 ± 0.05 V from that of the stack with no layer, for an unknown cause. So the zero of these shifts is unsure by about that much, and those from the blank were mostly more negative than the measured ones.", "threshold_shift_of_all_cells_V": {"mean": -0.378, "standard_error": 0.071, "cells": 126, "mean_from_the_stack_with_no_layer": -0.111}, "r2SCAN": {"vacuum_step_hafnia_less_silica_eV": 0.693, "slab_gap_eV": 0.98, "highest_filled_state_shares": {"O": 0.95, "Si": 0.0, "Hf": 0.05, "V": 0.0, "Sr": 0.0}, "lowest_empty_state_shares": {"O": 0.26, "Si": 0.01, "Hf": 0.01, "V": 0.72, "Sr": 0.01}, "threshold_shift_V": -1.577, "largest_force_left_eV_per_angstrom": 0.119, "dopants": {"Sr": {"effective_coordination_number": 4.57, "oxygen_bond_angstrom": 2.509, "share_of_its_oxygens_on_Si": 0.27, "share_of_its_oxygens_on_Hf": 0.36}, "V": {"effective_coordination_number": 3.78, "oxygen_bond_angstrom": 1.708, "share_of_its_oxygens_on_Si": 0.14, "share_of_its_oxygens_on_Hf": 0.55}}, "Si_O_Si_bridges": 45, "oxygens_on_one_Si": 6, "O_O_bonds": 0}, "structure_from_the_learned_potentials": {"cell_angstrom": [10.5, 10.5, 30.0], "elements": "O Si O O O O Si O O O Si O O Si O O Si Si Si O O Si O O O Si Si O Si O O O Si O O Si Si O O Si O Si O Si O O O O Si Si O O Si O O Si O O Si O O O O O O O Si O O O Si O O O Hf O O O O O Hf O O Hf O O Hf O O O Hf O O O Hf O O O Hf O Hf O O O O O O O O O O O Hf O O Hf Hf Hf O O Hf O O Hf Hf Hf Hf Hf Hf Hf O O O Hf Hf Hf O O O O O O Hf O O O V O O V O O O O O O O V Sr O O O Sr O V V O O V", "tags": "0100100010110011011101001011001101001001100010000001001000010111011011111122122211121122122121122121112221121222221121222221212221111111211112121111111111111111111111111", "positions_angstrom": [[7.891, 5.193, 6.479], [9.276, 1.854, 10.69], [6.822, 0.282, 8.209], [1.609, 0.13, 8.16], [3.977, 1.144, 11.966], [0.536, 1.276, 6.038], [8.693, 3.921, 7.143], [8.406, 7.182, 8.18], [2.449, 9.742, 11.395], [0.491, 7.145, 8.073], [9.007, 4.638, 10.239], [7.836, 1.879, 9.981], [2.058, 3.404, 5.529], [9.74, 7.282, 9.119], [9.86, 6.006, 10.164], [6.822, 8.903, 10.242], [4.563, 2.6, 8.418], [2.644, 6.6, 11.195], [3.945, 4.641, 12.884], [7.592, 4.902, 10.935], [5.439, 8.671, 7.912], [10.277, 7.807, 11.746], [3.94, 5.146, 5.39], [1.858, 6.798, 5.8], [2.696, 5.401, 10.055], [4.308, 0.776, 6.089], [6.119, 5.507, 11.083], [1.254, 7.231, 11.553], [6.03, 9.64, 9.063], [7.02, 7.79, 6.006], [7.483, 9.056, 12.803], [4.987, 9.258, 12.236], [7.302, 1.797, 8.475], [9.783, 8.416, 10.286], [4.41, 7.724, 5.645], [0.564, 7.515, 6.476], [6.408, 8.525, 11.79], [9.622, 7.086, 5.848], [4.414, 2.258, 5.34], [3.216, 2.358, 11.153], [9.096, 0.971, 12.003], [1.221, 1.483, 8.962], [6.127, 2.892, 8.516], [3.434, 6.524, 6.126], [5.354, 4.511, 12.102], [3.928, 3.719, 7.463], [5.436, 10.142, 5.732], [4.317, 1.161, 7.681], [8.194, 6.815, 6.6], [3.628, 3.622, 5.874], [8.135, 2.38, 7.191], [3.289, 6.095, 12.576], [0.884, 2.815, 6.458], [3.536, 6.479, 7.736], [10.197, 1.297, 9.471], [1.424, 10.497, 6.538], [8.848, 4.271, 8.704], [2.868, 0.084, 5.801], [5.616, 8.594, 6.296], [9.714, 3.414, 11.037], [0.703, 9.109, 6.219], [6.207, 6.931, 11.818], [1.938, 1.734, 10.396], [4.714, 10.28, 9.829], [10.112, 3.799, 6.37], [4.113, 2.836, 9.927], [3.896, 6.227, 9.26], [1.507, 2.741, 7.975], [5.368, 5.637, 9.626], [9.389, 6.952, 12.778], [4.038, 10.14, 11.274], [3.656, 7.539, 10.271], [6.696, 8.531, 20.559], [6.77, 0.807, 21.062], [10.128, 0.65, 23.13], [8.381, 10.033, 22.843], [9.458, 5.544, 16.858], [6.629, 9.711, 24.655], [8.38, 7.31, 22.651], [8.376, 2.06, 22.644], [3.294, 4.651, 19.381], [1.064, 1.26, 13.213], [10.051, 8.055, 15.763], [4.878, 8.564, 24.232], [0.277, 3.335, 17.949], [9.994, 6.177, 20.975], [1.377, 8.566, 24.236], [1.377, 4.787, 22.846], [4.999, 5.68, 19.266], [4.878, 10.034, 22.84], [8.377, 3.311, 24.23], [8.763, 3.909, 19.77], [8.379, 4.785, 22.844], [7.677, 6.994, 14.99], [5.088, 7.328, 20.498], [3.129, 2.018, 24.599], [3.133, 7.27, 24.608], [3.301, 4.079, 17.49], [6.628, 5.899, 23.134], [3.14, 0.576, 21.032], [8.519, 7.763, 20.657], [1.9, 6.294, 16.096], [4.876, 4.786, 22.844], [6.625, 7.271, 24.603], [6.627, 2.019, 24.597], [2.334, 8.748, 20.093], [0.003, 9.125, 12.764], [4.874, 7.311, 22.648], [3.176, 6.251, 20.98], [4.876, 2.06, 22.644], [10.124, 2.017, 24.602], [1.377, 10.035, 22.843], [3.128, 0.65, 23.128], [1.375, 7.313, 22.653], [1.394, 5.218, 19.494], [8.318, 1.981, 20.474], [8.379, 8.563, 24.234], [10.025, 5.19, 18.773], [3.127, 9.712, 24.656], [1.374, 2.062, 22.646], [4.876, 3.311, 24.229], [10.13, 9.71, 24.659], [10.125, 7.268, 24.612], [8.79, 8.422, 14.213], [10.127, 5.901, 23.137], [1.301, 10.361, 20.47], [1.376, 3.313, 24.232], [6.63, 0.648, 23.128], [3.127, 5.901, 23.136], [7.814, 6.776, 16.985], [10.272, 8.784, 20.616], [3.688, 3.012, 20.194], [10.026, 0.928, 21.021], [6.86, 4.811, 19.341], [2.59, 4.493, 15.795], [4.924, 1.491, 20.371], [6.627, 4.459, 24.657], [5.31, 0.411, 18.716], [8.972, 1.398, 18.542], [8.694, 10.406, 14.706], [7.118, 8.618, 17.581], [10.127, 4.458, 24.66], [1.29, 7.146, 20.467], [3.126, 4.459, 24.659], [2.538, 2.177, 15.249], [0.174, 1.327, 16.083], [5.548, 9.384, 17.868], [4.627, 8.236, 18.725], [9.207, 2.538, 14.205], [1.499, 10.107, 12.851], [2.438, 9.687, 14.068], [4.937, 9.607, 16.347], [6.412, 2.939, 19.832], [8.328, 6.51, 19.035], [1.861, 8.908, 16.869], [1.152, 0.83, 18.701], [6.685, 6.01, 21.038], [10.476, 1.699, 17.843], [9.092, 4.962, 14.435], [6.76, 5.206, 17.379], [2.954, 3.489, 12.259], [0.44, 7.225, 18.447], [4.603, 0.582, 14.585], [4.048, 4.488, 14.462], [8.335, 1.196, 13.648], [0.936, 7.635, 16.789], [6.719, 1.527, 13.684], [0.804, 3.901, 14.851], [0.93, 2.174, 14.788]]}, "structure_after_r2SCAN": {"cell_angstrom": [10.5, 10.5, 30.0], "elements": "O Si O O O O Si O O O Si O O Si O O Si Si Si O O Si O O O Si Si O Si O O O Si O O Si Si O O Si O Si O Si O O O O Si Si O O Si O O Si O O Si O O O O O O O Si O O O Si O O O Hf O O O O O Hf O O Hf O O Hf O O O Hf O O O Hf O O O Hf O Hf O O O O O O O O O O O Hf O O Hf Hf Hf O O Hf O O Hf Hf Hf Hf Hf Hf Hf O O O Hf Hf Hf O O O O O O Hf O O O V O O V O O O O O O O V Sr O O O Sr O V V O O V", "tags": "0100100010110011011101001011001101001001100010000001001000010111011011111122122211121122122121122121112221121222221121222221212221111111211112121111111111111111111111111", "positions_angstrom": [[7.891, 5.193, 6.479], [9.293, 1.852, 10.686], [6.822, 0.282, 8.209], [1.609, 0.13, 8.16], [4.047, 1.18, 11.971], [0.536, 1.276, 6.038], [8.693, 3.921, 7.143], [8.406, 7.182, 8.18], [2.591, 9.713, 11.465], [0.491, 7.145, 8.073], [9.033, 4.638, 10.235], [7.844, 1.875, 9.982], [2.058, 3.404, 5.529], [9.74, 7.282, 9.119], [9.894, 5.991, 10.136], [6.875, 8.926, 10.222], [4.563, 2.6, 8.418], [2.708, 6.596, 11.177], [3.973, 4.636, 12.85], [7.624, 4.914, 10.925], [5.439, 8.671, 7.912], [10.352, 7.808, 11.751], [3.94, 5.146, 5.39], [1.858, 6.798, 5.8], [2.788, 5.387, 10.05], [4.308, 0.776, 6.089], [6.156, 5.531, 11.025], [1.314, 7.259, 11.421], [6.03, 9.64, 9.063], [7.02, 7.79, 6.006], [7.677, 8.946, 12.781], [5.163, 9.329, 12.259], [7.302, 1.797, 8.475], [9.777, 8.4, 10.305], [4.41, 7.724, 5.645], [0.564, 7.515, 6.476], [6.54, 8.528, 11.786], [9.622, 7.086, 5.848], [4.414, 2.258, 5.34], [3.219, 2.349, 11.157], [9.187, 0.976, 12.007], [1.221, 1.483, 8.962], [6.127, 2.892, 8.516], [3.434, 6.524, 6.126], [5.326, 4.531, 11.977], [3.928, 3.719, 7.463], [5.436, 10.142, 5.732], [4.317, 1.161, 7.681], [8.194, 6.815, 6.6], [3.628, 3.622, 5.874], [8.135, 2.38, 7.191], [3.279, 6.088, 12.59], [0.884, 2.815, 6.458], [3.536, 6.479, 7.736], [10.192, 1.308, 9.441], [1.424, 10.497, 6.538], [8.848, 4.271, 8.704], [2.868, 0.084, 5.801], [5.616, 8.594, 6.296], [9.738, 3.41, 11.02], [0.703, 9.109, 6.219], [6.231, 6.946, 11.775], [1.943, 1.698, 10.405], [4.743, 10.29, 9.842], [10.112, 3.799, 6.37], [4.093, 2.825, 9.914], [3.962, 6.231, 9.243], [1.507, 2.741, 7.975], [5.458, 5.672, 9.54], [9.56, 6.9, 12.815], [4.154, 10.17, 11.325], [3.745, 7.529, 10.272], [7.083, 8.486, 20.588], [7.159, 0.767, 21.137], [10.522, 0.623, 23.205], [8.774, 10.007, 22.918], [9.822, 5.54, 16.926], [7.022, 9.685, 24.73], [8.773, 7.284, 22.726], [8.77, 2.034, 22.718], [3.681, 4.644, 19.439], [1.23, 1.218, 13.263], [10.326, 8.005, 15.728], [5.271, 8.538, 24.307], [0.623, 3.276, 18.006], [10.374, 6.13, 21.017], [1.771, 8.54, 24.311], [1.77, 4.761, 22.92], [5.398, 5.647, 19.342], [5.271, 10.008, 22.915], [8.771, 3.285, 24.304], [9.148, 3.854, 19.84], [8.772, 4.759, 22.918], [7.907, 6.93, 15.093], [5.481, 7.295, 20.575], [3.522, 1.992, 24.674], [3.526, 7.244, 24.683], [3.644, 4.1, 17.519], [7.021, 5.872, 23.209], [3.528, 0.545, 21.095], [8.902, 7.723, 20.747], [2.165, 6.239, 16.065], [5.269, 4.76, 22.919], [7.018, 7.244, 24.678], [7.02, 1.993, 24.672], [2.704, 8.712, 20.124], [0.134, 9.108, 12.773], [5.268, 7.285, 22.723], [3.561, 6.215, 21.038], [5.269, 2.034, 22.718], [10.518, 1.991, 24.677], [1.771, 10.009, 22.918], [3.521, 0.623, 23.203], [1.768, 7.287, 22.728], [1.776, 5.204, 19.536], [8.7, 1.936, 20.581], [8.773, 8.537, 24.309], [10.401, 5.141, 18.868], [3.52, 9.686, 24.731], [1.768, 2.036, 22.721], [5.27, 3.285, 24.304], [10.523, 9.684, 24.734], [10.519, 7.242, 24.686], [8.964, 8.352, 14.275], [10.521, 5.875, 23.212], [1.691, 10.326, 20.555], [1.77, 3.287, 24.306], [7.023, 0.622, 23.203], [3.52, 5.875, 23.211], [8.149, 6.73, 17.107], [10.658, 8.739, 20.701], [4.07, 2.993, 20.216], [10.417, 0.895, 21.08], [7.243, 4.757, 19.444], [2.85, 4.432, 15.852], [5.303, 1.472, 20.472], [7.02, 4.433, 24.732], [5.707, 0.368, 18.812], [9.32, 1.333, 18.616], [8.856, 10.347, 14.721], [7.484, 8.603, 17.641], [10.52, 4.432, 24.734], [1.674, 7.118, 20.545], [3.519, 4.433, 24.734], [2.788, 2.11, 15.294], [0.42, 1.238, 16.138], [5.909, 9.354, 17.949], [4.994, 8.193, 18.784], [9.429, 2.482, 14.273], [1.64, 10.063, 12.916], [2.585, 9.626, 14.121], [5.289, 9.604, 16.425], [6.795, 2.902, 19.944], [8.7, 6.463, 19.112], [2.135, 8.84, 16.85], [1.503, 0.759, 18.746], [7.084, 5.981, 21.115], [10.812, 1.632, 17.923], [9.364, 4.909, 14.584], [7.143, 5.129, 17.466], [2.951, 3.495, 12.245], [0.8, 7.192, 18.473], [4.812, 0.557, 14.709], [4.209, 4.446, 14.406], [8.519, 1.175, 13.705], [1.206, 7.566, 16.793], [6.909, 1.53, 13.766], [1.028, 3.824, 14.974], [1.165, 2.108, 14.868]]}, "run_times": ["melt and quench of 2 cells with the learned potential PET-MAD, 64 runs (169 atoms): 2,301 to 7,429 s each on 4 vCPUs (AMD EPYC, Intel Xeon).", "r²SCAN relaxation, 128 runs (169 atoms): 111 to 795 s each on 16 vCPUs (AMD EPYC, Intel Xeon).", "HSE06 single point, 4 runs (169 atoms): 723 to 1,147 s each on 16 vCPUs (AMD EPYC, Intel Xeon)."]}